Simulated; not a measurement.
{"formula": "Fe7SnN2", "space_group": "P4/mmm", "property": "orbital make-up of the electronic states", "method": {"name": "r²SCAN, with Löwdin's projections of the states", "program": "our DFT code", "known_error": "In our tests on 61 crystals, our DFT code and VASP agreed within 0.05 eV on a centre and 1 point on a share nine times in ten, but another choice of orbitals often changes a share by 10 to 60% of itself, and typically moves a centre by 0.1 eV, or by 0.3 for an early metal's d and 0.7 for a metal's p."}, "notes": ["Our DFT code projects the states on free atoms' orbitals, made orthogonal by Löwdin's method, and our own script averages over energy, so counts and shares are approximate.", "A shell's centre is the mean energy of the middle 80% of its filled states, over all its element's atoms, and its marks are the means around their 10% and 90% points. Its count includes its share of the bonds, so a formally empty shell has one too.", "What a shell has below the lowest energy that is counted, as in the 2s bands of N, O and F, is left out, so its count can be short.", "Energies are from the Fermi level, and states are counted down to −12 eV, or −17 for Sn 5s. A shell may have gaps between its marks, so its centre is a mean and needn't be a level. Weight in a distant band can pull a mark far out, and the centre too.", "Densities of states are of both spins, and are converged to about 5%, except beside narrow peaks and in dips. Those at the Fermi level are averaged over about 0.1 eV, so beside a steep edge they take in its tail.", "The rest of the states lies in shells that aren't named, such as most elements' outer s, or in no orbital, as between the atoms. Most metals' empty p shells aren't projected on, so their neighbours' counts and shares take in part of that weight.", "These states are calculated without spin–orbit coupling, which would split Sn 5p.", "The remaining notes are on the crystal's structure and ground state.", "The search of magnetic orders also led to another form, with space group P4/mmm and 11.73 Å³ per atom, which is 5 meV per atom lower.", "r²SCAN can give a metal moments that are too large, or that the real one lacks, and can choose the wrong order."], "values": {"filled_shells": {"Fe 3d": {"electrons_per_atom": 6.7, "centre_eV": -2.95, "lower_mark_eV": -5.5, "upper_mark_eV": -0.8}, "Sn 5s": {"electrons_per_atom": 1.6, "centre_eV": -8.48, "lower_mark_eV": -10.4, "upper_mark_eV": -1.7}, "Sn 5p": {"electrons_per_atom": 3.1, "centre_eV": -4.36, "lower_mark_eV": -7.4, "upper_mark_eV": -1.8}, "N 2p": {"electrons_per_atom": 4.4, "centre_eV": -6.68, "lower_mark_eV": -8.4, "upper_mark_eV": -2.8}}, "states_at_the_fermi_level_per_eV_per_atom": 0.46, "mean_states_per_eV_per_atom_in_ranges_from_the_fermi_level": {"−1.5 to 0 eV": 0.68, "−0.3 to 0 eV": 0.47, "0 to 0.3 eV": 0.74, "0 to 1.5 eV": 0.77}, "shares_at_the_fermi_level_percent": {"Fe 3d": 88, "N 2p": 3, "Sn 5p": 2, "Sn 5s": 2, "the rest": 5}, "states_at_the_fermi_level_per_eV_per_atom_of_its_element": {"Fe 3d": 0.58, "Sn 5s": 0.083, "Sn 5p": 0.11, "N 2p": 0.062}}, "structure": {"cell": {"a": 3.87, "c": 7.703}, "sites": [["Fe", "1a", 0, 0, 0], ["Fe", "1b", 0, 0, 0.5], ["Fe", "1c", 0.5, 0.5, 0], ["Fe", "4i", 0, 0.5, 0.2364], ["Sn", "1d", 0.5, 0.5, 0.5], ["N", "2g", 0, 0, 0.2478]], "relaxed_in": "r²SCAN", "starting_structure": "a calculated one, made by putting other elements into a structure from the Materials Project or the Crystallography Open Database and relaxing it with the learned potential PET-OMat"}, "ground_state": {"method": "r²SCAN", "program": "our DFT code", "energy_above_hull_meV_per_atom": 94, "magnetic_order": "ferromagnetic"}, "notes_on_the_results": {"notes": ["Within 1.5 eV of the Fermi level the density of states, per eV and atom and averaged over about 0.1 eV, is highest (1.15) at the upper end of that range. Within 1.5 eV of the Fermi level it is lowest (0.40) at −0.10 eV."]}, "run_times": {"this_property": ["Our DFT code, r²SCAN single point with density of states (10 atoms, 405 k-points, 2,601-point k-mesh for the density of states, spin-polarised): 43 s on 16 vCPUs (AMD EPYC)."]}}